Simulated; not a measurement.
{"material": "amorphous Sr₀.₆Hf₀.₄O₁.₄ on 4H-SiC", "family": "amorphous insulators on GaN and silicon carbide", "design": {"channel": "4H-SiC", "host": "Sr", "guest": "Hf", "share": 0.4, "nitrogen": 0}, "what": "one cell of amorphous Sr₀.₆Hf₀.₄O₁.₄", "formula": "Hf17Sr25O59", "method": "Quenched from the melt with the learned potential PET-MAD, which also gave the vibrations, and relaxed with its cell in r²SCAN (our DFT code). The gap with vibrations is from one snapshot, so its difference from the gap at rest is noisy. A gap is at Γ. It passes over one filled level for every 20 anions, and up to as many empty ones that are spread over fewer than ten atoms. The optical permittivity is from r²SCAN in VASP.", "check_against_measurements": {"summary": "Barriers for holes were compared with 18 photoemission values from three groups, mostly of simple oxides on GaN. A change of insulator within one group's values was 0.63 eV off, against 1.03 eV for predicting no change, but among the metal oxides alone it was hardly better than predicting no change. Barriers for electrons failed the same check (1.6 eV off, no better than no change), and oxynitrides, the interface's own dipole and the other properties are unchecked.", "properties": {"barrier for holes": {"bar": "missed, with an error in a change of 0.63 eV, where 0.5 was allowed and predicting no change gives 1.03", "least_change_taken_as_resolved": "0.65 eV"}}, "failed": {"barrier for electrons": "an error in a change of 1.63 eV, against a bar of 0.50 and 1.60 for predicting no change"}}, "known_limit": "Against 12 measured cases on GaN and SiC, ten of this method's conduction edges were within about 0.8 eV, as often high as low. MgO's was about 3 eV too low, and that of an oxide of Al and Ti 1.5 eV too high. So a change in the barrier for electrons between insulators was no better than predicting none.", "caveats": ["By our own rule, a cell is partly crystallised if its cations' strongest Bragg peak is over half a perfect crystal's. Glassy ones have 0.15 to 0.4 of it, and some lie between.", "The hybrid's gaps of these glasses can miss those of real films by about 2 eV either way. Silica's is 9.9 eV against a measured 8.9 (Afanas'ev and Stesmans, 2000), and MgO's barriers on GaN are 2.3 eV for holes and 0.1 for electrons, against a measured 1.2 and 2.8 (Supardan and colleagues, 2019)."], "quench_ps": 13.8, "partly_crystallised": false, "density_g_cm3": 6.067, "optical_permittivity_zz": 3.349, "gap_ev": {"r2scan": 3.665, "hse06": 4.636, "dielectric_dependent_pbe0": 5.795, "dielectric_dependent_pbe0_with_vibrations": 5.731}, "cations": {"Hf": {"anions_around": 5.529, "median_bond_angstrom": 2.061}, "Sr": {"anions_around": 5.88, "median_bond_angstrom": 2.53}}, "largest_force_left_ev_angstrom": 0.036, "structure_from_learned_potential": {"lattice_angstrom": [[11.993, 0.0, 0.0], [0.0, 11.993, 0.0], [0.0, 0.0, 11.993]], "sites_fractional": [["O", 0.6771, 0.4926, 0.4602], ["O", 0.5682, 0.3109, 0.3501], ["O", 0.5977, 0.6869, 0.8513], ["O", 0.646, 0.7735, 0.6174], ["Sr", 0.0078, 0.2943, 0.3215], ["O", 0.1928, 0.2926, 0.7414], ["O", 0.8997, 0.7337, 0.6198], ["O", 0.146, 0.5228, 0.7339], ["O", 0.9221, 0.2281, 0.5087], ["Hf", 0.4236, 0.2685, 0.2648], ["Hf", 0.6869, 0.8478, 0.1502], ["O", 0.9618, 0.8473, 0.8171], ["O", 0.6003, 0.6958, 0.1003], ["Hf", 0.5095, 0.4799, 0.4335], ["O", 0.4032, 0.6741, 0.7364], ["O", 0.1501, 0.7951, 0.6731], ["Hf", 0.7052, 0.6282, 0.9817], ["O", 0.0413, 0.0892, 0.3365], ["Sr", 0.7234, 0.579, 0.2659], ["O", 0.8157, 0.5963, 0.8445], ["Sr", 0.0236, 0.3637, 0.6443], ["Sr", 0.7851, 0.1448, 0.7021], ["Sr", 0.4881, 0.3009, 0.9848], ["Hf", 0.7846, 0.3582, 0.471], ["O", 0.4474, 0.8589, 0.4868], ["Hf", 0.4874, 0.5548, 0.8271], ["Sr", 0.018, 0.6453, 0.8424], ["Sr", 0.2532, 0.8837, 0.8194], ["O", 0.9387, 0.0229, 0.6516], ["O", 0.1054, 0.4271, 0.9476], ["Sr", 0.2997, 0.989, 0.4418], ["O", 0.4472, 0.9034, 0.7299], ["O", 0.4082, 0.4045, 0.7713], ["Sr", 0.4316, 0.5669, 0.1093], ["Hf", 0.5647, 0.1854, 0.4768], ["O", 0.8842, 0.4675, 0.5429], ["Hf", 0.2343, 0.4337, 0.844], ["Sr", 0.7104, 0.1659, 0.2185], ["Sr", 0.2511, 0.6335, 0.611], ["Sr", 0.9885, 0.5803, 0.1282], ["O", 0.6644, 0.7976, 0.3067], ["Hf", 0.1393, 0.0657, 0.2082], ["O", 0.1337, 0.3941, 0.459], ["O", 0.176, 0.0654, 0.8406], ["Sr", 0.4521, 0.7428, 0.3217], ["Sr", 0.9798, 0.6295, 0.4613], ["Hf", 0.21, 0.8038, 0.1239], ["Sr", 0.9363, 0.8744, 0.2999], ["O", 0.5614, 0.9357, 0.1081], ["O", 0.1048, 0.4534, 0.2331], ["O", 0.4129, 0.1798, 0.6885], ["O", 0.3157, 0.8537, 0.0097], ["O", 0.0871, 0.7312, 0.0284], ["O", 0.0739, 0.9183, 0.1559], ["O", 0.5222, 0.559, 0.2916], ["O", 0.4774, 0.3448, 0.5443], ["O", 0.608, 0.2237, 0.8092], ["O", 0.8084, 0.9621, 0.1696], ["O", 0.2689, 0.9395, 0.236], ["O", 0.4123, 0.1549, 0.4123], ["Sr", 0.7605, 0.8141, 0.7874], ["Hf", 0.2092, 0.4935, 0.353], ["O", 0.1682, 0.1096, 0.5455], ["O", 0.3538, 0.4092, 0.3729], ["Sr", 0.2869, 0.276, 0.5401], ["O", 0.6706, 0.0981, 0.3897], ["O", 0.7743, 0.7859, 0.0051], ["Sr", 0.1986, 0.3314, 0.1027], ["Sr", 0.046, 0.2178, 0.9012], ["O", 0.2931, 0.2797, 0.9357], ["O", 0.6615, 0.9827, 0.8231], ["Sr", 0.3964, 0.0361, 0.0987], ["O", 0.5929, 0.0671, 0.6008], ["O", 0.2857, 0.6811, 0.2024], ["O", 0.3452, 0.5405, 0.9232], ["O", 0.4569, 0.6207, 0.5156], ["O", 0.5189, 0.1901, 0.153], ["O", 0.0671, 0.1689, 0.1023], ["O", 0.9096, 0.6759, 0.2852], ["Hf", 0.5302, 0.0531, 0.7576], ["Sr", 0.5108, 0.8445, 0.9352], ["O", 0.8974, 0.2828, 0.7929], ["O", 0.4192, 0.0752, 0.8915], ["Sr", 0.9427, 0.9, 0.0084], ["O", 0.1763, 0.6308, 0.4292], ["Hf", 0.4859, 0.7704, 0.6226], ["O", 0.6142, 0.4695, 0.7346], ["Hf", 0.5375, 0.3269, 0.697], ["Hf", 0.0151, 0.0804, 0.5109], ["Sr", 0.6592, 0.9156, 0.4685], ["Hf", 0.2948, 0.1708, 0.8121], ["O", 0.387, 0.3777, 0.1462], ["O", 0.2736, 0.1758, 0.2236], ["O", 0.7975, 0.5267, 0.0746], ["O", 0.0154, 0.9103, 0.4825], ["Hf", 1.0, 0.8589, 0.6529], ["O", 0.817, 0.3382, 0.3122], ["O", 0.6797, 0.2779, 0.5794], ["Sr", 0.7673, 0.3994, 0.8792], ["Sr", 0.7426, 0.5922, 0.6364], ["O", 0.58, 0.493, 0.9629]]}, "structure_after_r2scan": {"lattice_angstrom": [[11.865, 0.065, -0.075], [0.065, 11.475, -0.007], [-0.075, -0.007, 12.402]], "sites_fractional": [["O", 0.6772, 0.5016, 0.4573], ["O", 0.57, 0.3137, 0.3517], ["O", 0.5848, 0.696, 0.8732], ["O", 0.6407, 0.7687, 0.627], ["Sr", 0.0239, 0.3144, 0.3486], ["O", 0.1909, 0.2861, 0.7447], ["O", 0.8946, 0.7308, 0.6293], ["O", 0.1421, 0.5259, 0.7408], ["O", 0.9158, 0.2284, 0.5094], ["Hf", 0.4204, 0.2689, 0.2675], ["Hf", 0.6894, 0.8492, 0.1494], ["O", 0.9697, 0.8433, 0.8196], ["O", 0.6157, 0.6828, 0.1175], ["Hf", 0.5083, 0.4875, 0.4306], ["O", 0.3936, 0.6762, 0.7312], ["O", 0.1525, 0.7979, 0.6541], ["Hf", 0.7026, 0.6208, 0.988], ["O", 0.0275, 0.0903, 0.33], ["Sr", 0.7271, 0.5672, 0.2652], ["O", 0.8049, 0.593, 0.8489], ["Sr", 0.0247, 0.3673, 0.6471], ["Sr", 0.7901, 0.148, 0.6927], ["Sr", 0.4883, 0.2892, 0.9873], ["Hf", 0.7855, 0.3592, 0.4669], ["O", 0.4632, 0.865, 0.4799], ["Hf", 0.48, 0.5627, 0.8306], ["Sr", 0.0091, 0.6274, 0.857], ["Sr", 0.2523, 0.8449, 0.8186], ["O", 0.9573, 0.0338, 0.6552], ["O", 0.1006, 0.428, 0.9469], ["Sr", 0.2993, 0.9843, 0.4369], ["O", 0.4423, 0.9085, 0.7258], ["O", 0.4012, 0.4047, 0.774], ["Sr", 0.4361, 0.5671, 0.1072], ["Hf", 0.5677, 0.1862, 0.478], ["O", 0.8895, 0.4694, 0.5338], ["Hf", 0.2319, 0.4323, 0.8477], ["Sr", 0.7146, 0.1728, 0.2282], ["Sr", 0.2457, 0.6153, 0.5989], ["Sr", 0.9841, 0.5715, 0.1298], ["O", 0.6893, 0.8102, 0.3053], ["Hf", 0.1329, 0.058, 0.211], ["O", 0.1466, 0.439, 0.4672], ["O", 0.1898, 0.0451, 0.8331], ["Sr", 0.4666, 0.7728, 0.3014], ["Sr", 0.9886, 0.6431, 0.4618], ["Hf", 0.2052, 0.7913, 0.1261], ["Sr", 0.918, 0.8754, 0.2975], ["O", 0.5429, 0.9187, 0.1267], ["O", 0.1118, 0.4564, 0.2379], ["O", 0.4137, 0.1799, 0.687], ["O", 0.313, 0.8429, 0.0172], ["O", 0.0851, 0.7233, 0.0281], ["O", 0.068, 0.9013, 0.1673], ["O", 0.5168, 0.5739, 0.295], ["O", 0.4753, 0.3502, 0.543], ["O", 0.6149, 0.2294, 0.8], ["O", 0.8031, 0.9775, 0.1565], ["O", 0.2694, 0.9309, 0.2341], ["O", 0.4138, 0.1544, 0.4134], ["Sr", 0.7609, 0.8032, 0.7942], ["Hf", 0.2232, 0.5297, 0.3356], ["O", 0.1625, 0.1159, 0.5212], ["O", 0.354, 0.4158, 0.366], ["Sr", 0.2852, 0.2839, 0.5366], ["O", 0.6837, 0.1005, 0.3988], ["O", 0.776, 0.7852, 0.0095], ["Sr", 0.193, 0.3291, 0.1003], ["Sr", 0.0507, 0.2018, 0.8884], ["O", 0.2882, 0.2717, 0.9362], ["O", 0.666, 0.9823, 0.8241], ["Sr", 0.3824, 0.0377, 0.0986], ["O", 0.6025, 0.0661, 0.6011], ["O", 0.2744, 0.6559, 0.207], ["O", 0.3393, 0.5476, 0.9248], ["O", 0.4484, 0.6204, 0.5205], ["O", 0.5169, 0.1837, 0.1615], ["O", 0.0787, 0.1406, 0.0829], ["O", 0.9116, 0.6662, 0.2849], ["Hf", 0.5368, 0.0549, 0.7506], ["Sr", 0.5115, 0.87, 0.9368], ["O", 0.9017, 0.2864, 0.7868], ["O", 0.4369, 0.0817, 0.8938], ["Sr", 0.9468, 0.9042, 0.0094], ["O", 0.1862, 0.6682, 0.4177], ["Hf", 0.4801, 0.7723, 0.6164], ["O", 0.6048, 0.4823, 0.7351], ["Hf", 0.5325, 0.3335, 0.694], ["Hf", 0.0066, 0.0765, 0.5032], ["Sr", 0.6798, 0.9081, 0.4794], ["Hf", 0.3008, 0.1623, 0.8107], ["O", 0.384, 0.375, 0.144], ["O", 0.2659, 0.1759, 0.2323], ["O", 0.7985, 0.5072, 0.0688], ["O", 0.9775, 0.9029, 0.4833], ["Hf", 0.999, 0.8589, 0.6603], ["O", 0.8245, 0.3478, 0.3137], ["O", 0.6797, 0.2871, 0.5787], ["Sr", 0.7598, 0.3886, 0.8765], ["Sr", 0.7455, 0.5847, 0.6332], ["O", 0.5767, 0.4857, 0.9618]]}, "run_times": ["r²SCAN and HSE06 on the channel's crystal in our DFT code (8 atoms): 8 s on 16 vCPUs (Intel Xeon).", "melt, quench and vibrations of the glass with PET-MAD, 6 runs (101 atoms): 1,459 to 1,551 s each on 4 vCPUs (AMD EPYC).", "r²SCAN relaxation of the glass in our DFT code, 6 runs (101 atoms): 190 to 636 s each on 16 vCPUs (AMD EPYC, Intel Xeon).", "levels of the glass in our DFT code, once with HSE06 and twice with dielectric-dependent PBE0, 6 runs (101 atoms): 449 to 887 s each on 16 vCPUs (AMD EPYC, Intel Xeon).", "melt and quench of the insulator on the channel with PET-MAD, 10 runs (276 atoms): 640 to 2,003 s each on 16 vCPUs (AMD EPYC, Intel Xeon).", "r²SCAN relaxation of the stack in our DFT code, 10 runs (372 atoms): 292 to 755 s each on 16 vCPUs (AMD EPYC, Intel Xeon)."]}